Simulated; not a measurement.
{"formula": "Sr5GeSb2", "space_group": "Pnma", "property": "relaxed structure and formation energy", "method": {"name": "r²SCAN+rVV10", "program": "dft", "known_error": "On compounds with a large volume per atom in our tests, it missed measured formation enthalpies by 0.06 eV per atom and volumes by 1.7% on average. Its competing phases and elements may have used any of our builds. Put on one zero, their energies agreed within 0.13 meV per atom in nine of ten, but about one magnetic run in fifty ended in another state."}, "notes": ["A learned potential took the relaxation's first steps, and DFT finished it. No distortion of lower symmetry was looked for, except any that an order of spins or orbitals brings, so the crystal may be unstable against one.", "The values with spin–orbit coupling rest on a further run, with no atom moved. All the others leave it out.", "The hull is built from a list of measured and predicted phases of these elements, in the same method. Most of those were relaxed by a learned potential and then loosely by DFT, which in a few left the potential's cell as it was.", "A label such as Sr1 counts that element's sites, in the structure's order.", "Our list of phases has no other structure of this formula, so none was compared.", "Without spin–orbit coupling, a narrow gap in r²SCAN+rVV10 of a compound of Sb, Te, Hg or Tl can be too wide as well as too narrow."], "values": {"formation_energy_eV_per_atom": -1.064, "energy_above_hull_meV_per_atom": 0, "cohesive_energy_eV_per_atom": 3.49, "band_gap_eV": 0.73, "gap_is_direct": true, "least_direct_gap_eV": 0.73, "density_g_per_cm3": 4.41, "volume_Å3_per_atom": 35.51, "magnetic_order": "none", "formation_energy_with_spin_orbit_eV_per_atom": -1.064, "band_gap_with_spin_orbit_eV": 0.69, "least_direct_gap_with_spin_orbit_eV": 0.69, "dimensions_of_bonding": 3, "is_polar": false, "nearest_neighbours_Å": {"Sr–Ge": 3.07, "Sr–Sb": 3.41}, "neighbours": {"Sr1": "1 Ge at 3.35 Å, 4 Sb (2 at 3.41 and 2 at 3.44 Å) and 7 Sr at 3.71 to 4.25 Å", "Sr2": "1 Ge at 3.11 Å, 4 Sb (2 at 3.50 and 2 at 3.57 Å) and 6 Sr at 4.03 to 4.25 Å", "Sr3": "1 Ge at 3.19 Å, 4 Sb at 3.47 Å and 6 Sr at 3.71 to 4.11 Å", "Sr4": "2 Ge at 3.07 and 3.16 Å, 3 Sb (1 at 3.42, 1 at 3.51 and 1 at 4.20 Å) and 7 Sr at 3.70 to 4.16 Å", "Ge": "7 Sr at 3.07 to 3.35 Å", "Sb": "9 Sr (8 at 3.41 to 3.57 and 1 at 4.20 Å)"}, "lowest_mixture_of_other_formulas": [{"formula": "Sr5Sb3", "space_group": "P6_3/mcm", "share_of_atoms": 0.5, "formation_energy_eV_per_atom": -1.224, "structure_is_from": "the Materials Project"}, {"formula": "Sr5Ge2Sb", "space_group": "I4/mcm", "share_of_atoms": 0.5, "formation_energy_eV_per_atom": -0.886, "structure_is_from": "Alexandria"}], "energy_above_that_mixture_meV_per_atom": -9}, "structure": {"cell": {"a": 13.579, "b": 9.879, "c": 8.472}, "sites": [["Sr", "4c", 0.0002, 0.25, 0.0511], ["Sr", "4c", 0.1941, 0.25, 0.6571], ["Sr", "4c", 0.285, 0.25, 0.1794], ["Sr", "8d", 0.0838, 0.5248, 0.3306], ["Ge", "4c", 0.0064, 0.25, 0.4468], ["Sb", "8d", 0.1695, 0.0047, 0.9527]], "relaxed_in": "r²SCAN+rVV10", "before_relaxation": {"source": "a calculated one from the Alexandria database", "space_group": "Pnma", "cell": {"a": 13.746, "b": 9.929, "c": 8.571}, "sites": [["Sr", "4c", 0.0003, 0.25, 0.0502], ["Sr", "4c", 0.1927, 0.25, 0.6582], ["Sr", "4c", 0.285, 0.25, 0.1811], ["Sr", "8d", 0.0858, 0.5255, 0.3326], ["Ge", "4c", 0.0062, 0.25, 0.4452], ["Sb", "8d", 0.1698, 0.0042, 0.9553]]}}, "notes_on_the_results": {"notes": ["The formation energy is relative to fcc Sr (ferromagnetic in r²SCAN+rVV10, unlike the real metal; the moments lower that metal by about 8 meV per Sr atom), diamond Ge and rhombohedral Sb.", "The relaxed crystal is itself among the listed phases, one from Alexandria.", "No moments survive from a start with parallel spins.", "The band gap is direct, at Γ."]}, "run_times": {"relaxation_and_ground_state": ["The learned potential PET-MAD, first guess at the structure, which DFT may not use (32 atoms): 15 s on 4 vCPUs (AMD EPYC).", "r²SCAN+rVV10 single point, 2 runs (32 atoms): 40 s (18 k-points) and 93 s (12 k-points, spin-polarised) on 4 vCPUs (Intel Xeon).", "r²SCAN+rVV10 relaxation, 2 runs (32 atoms): 1.8 min (24 k-points, 6 steps) and 1.9 min (36 k-points, 2 steps) on 4 vCPUs (Intel Xeon).", "r²SCAN+rVV10 single point with band energies (32 atoms, 24 k-points, bands at 42 k-points): 49 s on 16 vCPUs (AMD EPYC).", "r²SCAN+rVV10 single point with band energies (32 atoms, 24 k-points, bands at 4 k-points): 43 s on 4 vCPUs (AMD EPYC 9R45).", "r²SCAN+rVV10+SOC single point with band energies, 2 runs (32 atoms, 18 k-points, bands at 10 k-points): 5 s each on one H100 GPU.", "Together these used 41 vCPU-minutes and 10 s of an H100."]}}